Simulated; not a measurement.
{"formula": "LaMgFeAl2", "space_group": "P4/mmm", "property": "magnetic moments under pressure", "method": {"name": "r²SCAN, from cells of slightly less and more volume with the shape and atoms relaxed, at 0 K", "program": "dft", "known_error": "In our tests of r²SCAN on three strongly magnetic metals, the net moment's fall with pressure was within 12% of the measured one in two of them, but three times too small in YFe₂, and in 29 crystals whose d ln m/d ln V was 1 or more, another meta-GGA found no magnetic order in half, and typically differed by a factor of two in the rest."}, "notes": ["The remaining notes are on the crystal's structure and ground state.", "r²SCAN puts the magnetic metals Cr, Fe and Co too low in energy beside many of their compounds, so one that has been made can seem unstable, most of all where that element is among its competing phases.", "r²SCAN can give a metal moments that are too large, or that the real one lacks, and can choose the wrong order."], "values": {"log_moment_slope_with_log_volume": 1.86, "hydrostatic_bulk_modulus_GPa": 62.6}, "structure": {"cell": {"a": 4.656, "c": 4.83}, "sites": [["La", "1a", 0, 0, 0], ["Mg", "1c", 0.5, 0.5, 0], ["Fe", "1d", 0.5, 0.5, 0.5], ["Al", "2e", 0, 0.5, 0.5]], "relaxed_in": "r²SCAN", "starting_structure": "a calculated one from the Alexandria database"}, "ground_state": {"method": "r²SCAN", "program": "dft", "energy_above_hull_meV_per_atom": 150, "magnetic_order": "antiferromagnetic"}, "notes_on_the_results": {"notes": ["With 2% less and more volume (steps of 0.02 in ln V), and the shape and atoms relaxed, in the same magnetic order, the pressure changes by +1.30 and −1.21 GPa, which is a bulk modulus of 62.6 GPa. Each 1% of volume changes a by 0.32% and c by 0.35%.", "The integral of the spin density's size, which is 0.52 μB per atom, changes by −3.87% when squeezed and by +3.58% when stretched, so d ln m/d ln V is 1.86."]}, "run_times": {"this_property": ["r²SCAN relaxation in a fixed cell, 5 runs (10 atoms, 432 k-points, spin-polarised, 1 step): 12 to 27 s each on 16 vCPUs (Intel Xeon), summing to 88 s."]}}